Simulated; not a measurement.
{"material": "TiNBr on ZrNBr", "family": "stacked monolayers of unlike semiconductors", "design": {"first": "ZrNBr", "second": "TiNBr"}, "what": "The band offsets of one monolayer on another. The barrier for an electron is the second sheet's conduction edge less the first's, and for a hole the first's valence edge less the second's. Where a sheet's two faces are of different elements, the one named last faces the other sheet. A polar sheet's free structure may be given either way up. No sheet's stability was tested. Structures are Cartesian, in Å.", "method": "Each free sheet is relaxed in r²SCAN+rVV10 within its structure type, after a rough relaxation in PBEsol. Its band edges against the vacuum are HSE06's, with r²SCAN's shift by spin–orbit coupling. A slightly strained common cell, relaxed in r²SCAN+rVV10, adds the dipole that joining makes. It stands for a twisted or incommensurate stack, on which the spacing and binding depend. The sheets' mixing of states and screening of each other are left out, as are excitons, and an alloy is one ordered cell. All is in VASP, without spin polarisation.", "check_against_measurements": {"summary": "No barrier for electrons was scored against a measurement in this family. Five between dichalcogenides of Mo, W or Pt were missed by 0.07 eV on average (Baranowski 2017, Li 2021, Catanzaro 2023, Zhao 2024, Zhang 2025). The one that was found for another sheet, from MoS₂ into BN, is converted from two measurements for holes that disagree (Xing 2020, Huberich 2026), and the calculation is 1.3 eV under their mean. The barrier for holes failed its check, mostly through doubtful measurements that it missed by up to 2.8 eV, as from WSe₂ into SnS₂ (Zribi 2019). It was 0.4 to 0.5 eV too small into BN from three dichalcogenides (Ulstrup 2019, Sushko 2020, Magorrian 2022), and 0.4 too large from MoSe₂ into PbI₂ (Xiao 2020). From WS₂ into GaS it is 0.97 eV, against 0.58 for stoichiometric GaS and 0.92 for a sulphur-poor film (Lu 2021). The least change below is a guess from those misses. No binding energy was checked.", "properties": {"barrier for electrons": {"bar": "unchecked", "least_change_taken_as_resolved": "0.6 eV"}}, "failed": {"barrier for holes": "an error in a change of 1.12 eV, against a bar of 0.35 and 1.07 for predicting no change, mostly through three doubtful measurements among nine"}}, "caution": "Some of these results are doubtful; see the notes after them.", "first": {"name": "ZrNBr", "formula": "ZrNBr", "structure_type": "like β-ZrNCl", "edges_against_the_facing_vacuum_eV": {"r2SCAN": {"valence": -6.582, "conduction": -4.626}, "HSE06": {"valence": -6.989, "conduction": -4.391}, "HSE06_with_spin_orbit_shift": {"valence": -6.968, "conduction": -4.389}}, "edges_in_this_cell's_zone": ["0.15 Å⁻¹ from Γ", "K"], "gap_eV": 2.579, "least_direct_gap_eV": 3.064, "vacuum_rise_from_far_to_facing_side_eV": -0.0, "before_relaxing": {"symbols": ["Br", "Zr", "N", "N", "Zr", "Br"], "cell": [[3.62, 0.0, 0.0], [-1.81, 3.135012, 0.0], [0.0, 0.0, 20.678366]], "positions": [[1.81, 1.045004, 7.0], [0.0, 0.0, 9.039183], [-0.0, 2.090008, 9.489183], [0.0, 0.0, 11.189183], [-0.0, 2.090008, 11.639183], [1.81, 1.045004, 13.678366]]}, "relaxed": {"symbols": ["Br", "Zr", "N", "N", "Zr", "Br"], "cell": [[3.643729, 0.0, 0.0], [-1.821864, 3.155562, 0.0], [0.0, 0.0, 20.557215]], "positions": [[1.821864, 1.051854, 7.0], [0.0, -0.0, 8.977796], [0.0, 2.103708, 9.415787], [0.0, -0.0, 11.141428], [0.0, 2.103708, 11.579419], [1.821864, 1.051854, 13.557215]]}}, "second": {"name": "TiNBr", "formula": "TiNBr", "structure_type": "rectangular, like FeOCl", "edges_against_the_facing_vacuum_eV": {"r2SCAN": {"valence": -6.545, "conduction": -5.611}, "HSE06": {"valence": -6.939, "conduction": -5.342}, "HSE06_with_spin_orbit_shift": {"valence": -6.931, "conduction": -5.334}}, "edges_in_this_cell's_zone": ["Γ", "Γ"], "gap_eV": 1.597, "least_direct_gap_eV": 1.597, "vacuum_rise_from_far_to_facing_side_eV": -0.0, "before_relaxing": {"symbols": ["Ti", "Ti", "N", "Br", "N", "Br"], "cell": [[3.349, 0.0, 0.0], [0.0, 3.927, 0.0], [0.0, 0.0, 19.49912]], "positions": [[0.0, 0.0, 10.41612], [1.6745, 1.9635, 9.083], [0.0, 1.9635, 10.16616], [1.6745, 0.0, 12.49912], [1.6745, 0.0, 9.33296], [0.0, 1.9635, 7.0]]}, "relaxed": {"symbols": ["Ti", "Ti", "N", "Br", "N", "Br"], "cell": [[3.354744, 0.0, 0.0], [0.0, 3.920715, 0.0], [0.0, 0.0, 19.479949]], "positions": [[0.0, 0.0, 10.496397], [1.677372, 1.960358, 8.983553], [0.0, 1.960358, 10.085304], [1.677372, 0.0, 12.479949], [1.677372, 0.0, 9.394645], [0.0, 1.960358, 7.0]]}}, "alignment": "type I, with both carriers lowest in TiNBr", "barriers_from_first_into_second_eV": {"electron": -0.929, "hole": -0.054}, "stack": {"principal_strains": [[0.017, 0.0108], [-0.0104, -0.0162]], "spacing_A": 3.472, "rigid_binding_meV_per_A2": 12.12, "rise_of_second_sheet_by_the_dipole_eV": 0.017, "before_relaxing": {"symbols": ["Br", "Zr", "N", "N", "Zr", "Br", "Br", "Zr", "N", "N", "Zr", "Br", "Br", "Zr", "N", "N", "Zr", "Br", "Br", "Zr", "N", "N", "Zr", "Br", "Br", "Zr", "N", "N", "Zr", "Br", "Br", "Zr", "N", "N", "Zr", "Br", "Br", "Zr", "N", "N", "Zr", "Br", "Br", "Zr", "N", "N", "Zr", "Br", "Br", "Zr", "N", "N", "Zr", "Br", "Br", "Zr", "N", "N", "Zr", "Br", "Br", "Zr", "N", "N", "Zr", "Br", "Br", "Zr", "N", "N", "Zr", "Br", "Br", "Zr", "N", "N", "Zr", "Br", "Ti", "Ti", "N", "Br", "N", "Br", "Ti", "Ti", "N", "Br", "N", "Br", "Ti", "Ti", "N", "Br", "N", "Br", "Ti", "Ti", "N", "Br", "N", "Br", "Ti", "Ti", "N", "Br", "N", "Br", "Ti", "Ti", "N", "Br", "N", "Br", "Ti", "Ti", "N", "Br", "N", "Br", "Ti", "Ti", "N", "Br", "N", "Br", "Ti", "Ti", "N", "Br", "N", "Br", "Ti", "Ti", "N", "Br", "N", "Br", "Ti", "Ti", "N", "Br", "N", "Br", "Ti", "Ti", "N", "Br", "N", "Br"], "cell": [[13.279059, 0.0, 0.0], [6.639529, 11.571441, 0.0], [0.0, 0.0, 29.385164]], "positions": [[9.703928, 8.604405, 7.0], [10.21466, 10.68133, 8.977796], [11.746859, 9.197812, 9.415787], [10.21466, 10.68133, 11.141428], [11.746859, 9.197812, 11.579419], [9.703928, 8.604405, 13.557215], [13.279059, 7.714295, 7.0], [13.789791, 9.791219, 8.977796], [15.321991, 8.307702, 9.415787], [13.789791, 9.791219, 11.141428], [15.321991, 8.307702, 11.579419], [13.279059, 7.714295, 13.557215], [16.85419, 6.824184, 7.0], [17.364922, 8.901109, 8.977796], [5.618063, 7.417591, 9.415787], [17.364922, 8.901109, 11.141428], [5.618063, 7.417591, 11.579419], [16.85419, 6.824184, 13.557215], [7.150263, 5.934073, 7.0], [7.660995, 8.010998, 8.977796], [9.193194, 6.52748, 9.415787], [7.660995, 8.010998, 11.141428], [9.193194, 6.52748, 11.579419], [7.150263, 5.934073, 13.557215], [10.725394, 5.043962, 7.0], [11.236126, 7.120887, 8.977796], [12.768326, 5.637369, 9.415787], [11.236126, 7.120887, 11.141428], [12.768326, 5.637369, 11.579419], [10.725394, 5.043962, 13.557215], [14.300525, 4.153851, 7.0], [14.811257, 6.230776, 8.977796], [3.064398, 4.747258, 9.415787], [14.811257, 6.230776, 11.141428], [3.064398, 4.747258, 11.579419], [14.300525, 4.153851, 13.557215], [4.596598, 3.26374, 7.0], [5.10733, 5.340665, 8.977796], [6.639529, 3.857147, 9.415787], [5.10733, 5.340665, 11.141428], [6.639529, 3.857147, 11.579419], [4.596598, 3.26374, 13.557215], [8.171729, 2.373629, 7.0], [8.682461, 4.450554, 8.977796], [10.214661, 2.967036, 9.415787], [8.682461, 4.450554, 11.141428], [10.214661, 2.967036, 11.579419], [8.171729, 2.373629, 13.557215], [11.74686, 1.483519, 7.0], [12.257592, 3.560443, 8.977796], [13.789792, 2.076926, 9.415787], [12.257592, 3.560443, 11.141428], [13.789792, 2.076926, 11.579419], [11.74686, 1.483519, 13.557215], [2.042933, 0.593408, 7.0], [2.553665, 2.670333, 8.977796], [4.085864, 1.186815, 9.415787], [2.553665, 2.670333, 11.141428], [4.085864, 1.186815, 11.579419], [2.042933, 0.593408, 13.557215], [12.257593, 11.274738, 7.0], [6.128796, 1.780222, 8.977796], [7.660996, 0.296704, 9.415787], [6.128796, 1.780222, 11.141428], [7.660996, 0.296704, 11.579419], [12.257593, 11.274738, 13.557215], [15.832724, 10.384627, 7.0], [9.703927, 0.890111, 8.977796], [17.875656, 10.978034, 9.415787], [9.703927, 0.890111, 11.141428], [17.875656, 10.978034, 11.579419], [15.832724, 10.384627, 13.557215], [6.128796, 9.494516, 7.0], [0.0, 0.0, 8.977796], [8.171728, 10.087923, 9.415787], [0.0, 0.0, 11.141428], [8.171728, 10.087923, 11.579419], [6.128796, 9.494516, 13.557215], [16.908823, 7.884294, 18.888767], [15.248941, 5.95572, 20.401611], [3.629765, 5.95572, 19.29986], [15.248941, 7.884294, 16.905215], [15.248941, 7.884294, 19.990519], [3.629765, 5.95572, 22.385164], [13.589058, 7.884294, 18.888767], [11.929176, 5.95572, 20.401611], [13.589058, 5.95572, 19.29986], [11.929176, 7.884294, 16.905215], [11.929176, 7.884294, 19.990519], [13.589058, 5.95572, 22.385164], [13.589058, 4.027147, 18.888767], [11.929176, 2.098573, 20.401611], [13.589058, 2.098573, 19.29986], [11.929176, 4.027147, 16.905215], [11.929176, 4.027147, 19.990519], [13.589058, 2.098573, 22.385164], [10.269294, 7.884294, 18.888767], [8.609411, 5.95572, 20.401611], [10.269294, 5.95572, 19.29986], [8.609411, 7.884294, 16.905215], [8.609411, 7.884294, 19.990519], [10.269294, 5.95572, 22.385164], [10.269294, 4.027147, 18.888767], [8.609412, 2.098573, 20.401611], [10.269294, 2.098573, 19.29986], [8.609411, 4.027147, 16.905215], [8.609411, 4.027147, 19.990519], [10.269294, 2.098573, 22.385164], [10.269294, 0.17, 18.888767], [15.248941, 9.812867, 20.401611], [16.908823, 9.812867, 19.29986], [8.609412, 0.17, 16.905215], [8.609412, 0.17, 19.990519], [16.908823, 9.812867, 22.385164], [6.949529, 7.884294, 18.888767], [5.289647, 5.95572, 20.401611], [6.949529, 5.95572, 19.29986], [5.289647, 7.884294, 16.905215], [5.289647, 7.884294, 19.990519], [6.949529, 5.95572, 22.385164], [6.949529, 4.027147, 18.888767], [5.289647, 2.098573, 20.401611], [6.949529, 2.098573, 19.29986], [5.289647, 4.027147, 16.905215], [5.289647, 4.027147, 19.990519], [6.949529, 2.098573, 22.385164], [6.949529, 0.17, 18.888767], [11.929176, 9.812867, 20.401611], [13.589058, 9.812867, 19.29986], [5.289647, 0.17, 16.905215], [5.289647, 0.17, 19.990519], [13.589058, 9.812867, 22.385164], [3.629765, 4.027147, 18.888767], [1.969882, 2.098573, 20.401611], [3.629765, 2.098573, 19.29986], [15.248941, 4.027147, 16.905215], [15.248941, 4.027147, 19.990519], [3.629765, 2.098573, 22.385164], [3.629765, 0.17, 18.888767], [8.609411, 9.812867, 20.401611], [10.269294, 9.812867, 19.29986], [1.969882, 0.17, 16.905215], [1.969882, 0.17, 19.990519], [10.269294, 9.812867, 22.385164], [0.31, 0.17, 18.888767], [18.568705, 9.812867, 20.401611], [6.949529, 9.812867, 19.29986], [11.929176, 0.17, 16.905215], [11.929176, 0.17, 19.990519], [6.949529, 9.812867, 22.385164]]}, "relaxed": {"symbols": ["Br", "Zr", "N", "N", "Zr", "Br", "Br", "Zr", "N", "N", "Zr", "Br", "Br", "Zr", "N", "N", "Zr", "Br", "Br", "Zr", "N", "N", "Zr", "Br", "Br", "Zr", "N", "N", "Zr", "Br", "Br", "Zr", "N", "N", "Zr", "Br", "Br", "Zr", "N", "N", "Zr", "Br", "Br", "Zr", "N", "N", "Zr", "Br", "Br", "Zr", "N", "N", "Zr", "Br", "Br", "Zr", "N", "N", "Zr", "Br", "Br", "Zr", "N", "N", "Zr", "Br", "Br", "Zr", "N", "N", "Zr", "Br", "Br", "Zr", "N", "N", "Zr", "Br", "Ti", "Ti", "N", "Br", "N", "Br", "Ti", "Ti", "N", "Br", "N", "Br", "Ti", "Ti", "N", "Br", "N", "Br", "Ti", "Ti", "N", "Br", "N", "Br", "Ti", "Ti", "N", "Br", "N", "Br", "Ti", "Ti", "N", "Br", "N", "Br", "Ti", "Ti", "N", "Br", "N", "Br", "Ti", "Ti", "N", "Br", "N", "Br", "Ti", "Ti", "N", "Br", "N", "Br", "Ti", "Ti", "N", "Br", "N", "Br", "Ti", "Ti", "N", "Br", "N", "Br", "Ti", "Ti", "N", "Br", "N", "Br"], "cell": [[13.279059, 0.0, 0.0], [6.639529, 11.571441, 0.0], [0.0, 0.0, 29.50149]], "positions": [[9.702962, 8.60406, 7.000385], [10.214506, 10.681376, 8.964295], [11.745289, 9.194788, 9.38969], [10.217506, 10.682483, 11.10394], [11.748369, 9.198003, 11.529791], [9.709298, 8.609706, 13.495507], [13.278201, 7.713398, 7.0], [13.790898, 9.790142, 8.963039], [15.319885, 8.304653, 9.390207], [13.794497, 9.793495, 11.104148], [15.3221, 8.306776, 11.532092], [13.28427, 7.714148, 13.492242], [16.852753, 6.822139, 7.000026], [17.365663, 8.899368, 8.964664], [5.616189, 7.414699, 9.391513], [17.36764, 8.902398, 11.106824], [5.617878, 7.417374, 11.534417], [16.855635, 6.821936, 13.503496], [7.14924, 5.932167, 7.000341], [7.661778, 8.009578, 8.965229], [9.190868, 6.524646, 9.391272], [7.663151, 8.01208, 11.107526], [9.193489, 6.528001, 11.533936], [7.149699, 5.934895, 13.509576], [10.724276, 5.043929, 7.000095], [11.235876, 7.12152, 8.963812], [12.765577, 5.63535, 9.389868], [11.237457, 7.123724, 11.105628], [12.767236, 5.638754, 11.530617], [10.72264, 5.049446, 13.500624], [14.299457, 4.153165, 7.00032], [14.810553, 6.230482, 8.963826], [3.0624, 4.745284, 9.390071], [14.814189, 6.233259, 11.104811], [3.063103, 4.747081, 11.531474], [14.294116, 4.155153, 13.486734], [4.597038, 3.263016, 7.000424], [5.107691, 5.340865, 8.964686], [6.637133, 3.854759, 9.392474], [5.109996, 5.34438, 11.106993], [6.639791, 3.856729, 11.534278], [4.591031, 3.257714, 13.489676], [8.170753, 2.372911, 7.000419], [8.68181, 4.450082, 8.964668], [10.211333, 2.964217, 9.39139], [8.684802, 4.453595, 11.107188], [10.214697, 2.967535, 11.532525], [8.169694, 2.370928, 13.501348], [11.745125, 1.482924, 7.000357], [12.255965, 3.560744, 8.964258], [13.7864, 2.074635, 9.390119], [12.257976, 3.565123, 11.104481], [13.788607, 2.078413, 11.528722], [11.746887, 1.490644, 13.495585], [2.04255, 0.59354, 7.000358], [2.55298, 2.672266, 8.964191], [4.083007, 1.184504, 9.390075], [2.55557, 2.674943, 11.103288], [4.085787, 1.186751, 11.527692], [2.044599, 0.599084, 13.476259], [12.257597, 11.273369, 7.0], [6.128767, 1.780866, 8.963985], [7.658502, 0.29402, 9.390468], [6.132144, 1.783234, 11.105062], [7.66165, 0.295751, 11.531507], [12.261701, 11.269463, 13.478651], [15.831938, 10.382959, 7.000433], [9.702871, 0.889086, 8.965338], [17.872847, 10.974455, 9.390998], [9.706473, 0.892866, 11.107085], [17.87602, 10.977571, 11.532275], [15.837284, 10.381639, 13.498897], [6.128833, 9.492958, 7.000376], [-0.000402, -0.000379, 8.964692], [8.169734, 10.084721, 9.390772], [0.001195, 0.001743, 11.105022], [8.172339, 10.087709, 11.530563], [6.132594, 9.498912, 13.504307], [16.909411, 7.88432, 18.950226], [15.249909, 5.956198, 20.514977], [3.629681, 5.955919, 19.388506], [15.247541, 7.886363, 16.959196], [15.248199, 7.884311, 20.076681], [3.629212, 5.955923, 22.501136], [13.58989, 7.885022, 18.950786], [11.930245, 5.955488, 20.514036], [13.588702, 5.956117, 19.388176], [11.922541, 7.885661, 16.963389], [11.92929, 7.884283, 20.077735], [13.588628, 5.955705, 22.500925], [13.588715, 4.026724, 18.952716], [11.92879, 2.098529, 20.515288], [13.589042, 2.098541, 19.389147], [11.934747, 4.022883, 16.960903], [11.92903, 4.026905, 20.076971], [13.589086, 2.098468, 22.501307], [10.269368, 7.884566, 18.952331], [8.610506, 5.955935, 20.515085], [10.269515, 5.955467, 19.387984], [8.603057, 7.880642, 16.965709], [8.608649, 7.884179, 20.078134], [10.26882, 5.955927, 22.501091], [10.268477, 4.02684, 18.950479], [8.60958, 2.098734, 20.515162], [10.268728, 2.098442, 19.388997], [8.612161, 4.030749, 16.961336], [8.610262, 4.027308, 20.078109], [10.270032, 2.099493, 22.500943], [10.269719, 0.169738, 18.952187], [15.248811, 9.812934, 20.515315], [16.907821, 9.812678, 19.389517], [8.606899, 0.174546, 16.964189], [8.610078, 0.170104, 20.079715], [16.909532, 9.81245, 22.501209], [6.949887, 7.884653, 18.951926], [5.290879, 5.955738, 20.514576], [6.949252, 5.956195, 19.389619], [5.288774, 7.882928, 16.96113], [5.288569, 7.884473, 20.077527], [6.949146, 5.955711, 22.501032], [6.949669, 4.027482, 18.952925], [5.290162, 2.098871, 20.516119], [6.949849, 2.099033, 19.389218], [5.296106, 4.033551, 16.970589], [5.290743, 4.027005, 20.079231], [6.949871, 2.09844, 22.501263], [6.951145, 0.170826, 18.954754], [11.929328, 9.812568, 20.515489], [13.589051, 9.813312, 19.388732], [5.285006, 0.17643, 16.978592], [5.290668, 0.170138, 20.081074], [13.589293, 9.813122, 22.501303], [3.629501, 4.026779, 18.955094], [1.969409, 2.098706, 20.516106], [3.629146, 2.098696, 19.390652], [15.258655, 4.025384, 16.970544], [15.248166, 4.027486, 20.079793], [3.63053, 2.099528, 22.501186], [3.630068, 0.170032, 18.959539], [8.60875, 9.812585, 20.516323], [10.268503, 9.812434, 19.390662], [1.969412, 0.163321, 16.981281], [1.968813, 0.17011, 20.0833], [10.270116, 9.81241, 22.50135], [0.310579, 0.169811, 18.956048], [18.568131, 9.812526, 20.515276], [6.949293, 9.812902, 19.390267], [11.929501, 0.16274, 16.966394], [11.927549, 0.170112, 20.078473], [6.949587, 9.813167, 22.50149]]}}, "notes_on_the_results": {"warnings": ["One barrier is too near zero for this method to settle the type of alignment."]}, "run_times": ["r²SCAN+rVV10 relaxation of a free sheet in VASP, on 9×9 k-points (6 atoms): 498 s on 16 vCPUs (Intel Xeon).", "r²SCAN and HSE06 bands of a free sheet in VASP, on 18×18 k-points (6 atoms): 741 s on 16 vCPUs (Intel Xeon).", "r²SCAN bands of a free sheet with spin–orbit coupling in VASP, on 36×36 k-points (6 atoms): 809 s on 16 vCPUs (AMD EPYC).", "r²SCAN+rVV10 relaxation of a free sheet in VASP, on 10×8 k-points (6 atoms): 735 s on 16 vCPUs (AMD EPYC).", "r²SCAN and HSE06 bands of a free sheet in VASP, on 14×12 k-points (6 atoms): 1,091 s on 16 vCPUs (Intel Xeon).", "r²SCAN bands of a free sheet with spin–orbit coupling in VASP, on 28×24 k-points (6 atoms): 1,035 s on 16 vCPUs (AMD EPYC).", "r²SCAN+rVV10 search for the stack's spacing in VASP, on 2×2 k-points (150 atoms): 8,546 s on 60 vCPUs (AMD EPYC).", "r²SCAN+rVV10 relaxation of the stack in VASP, on 2×2 k-points (150 atoms): 5,196 s on 60 vCPUs (AMD EPYC).", "r²SCAN+rVV10 energy and dipole of the stack in VASP, on 2×2 k-points (150 atoms): 3,976 s on 60 vCPUs (AMD EPYC).", "r²SCAN+rVV10 energy and dipole of the stack's lower sheet in VASP, on 2×2 k-points (78 atoms): 1,520 s on 60 vCPUs (AMD EPYC).", "r²SCAN+rVV10 energy and dipole of the stack's upper sheet in VASP, on 2×2 k-points (72 atoms): 688 s on 60 vCPUs (Intel Xeon)."]}